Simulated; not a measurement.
{"formula": "GdMoO4Cl", "space_group": "C2/m", "property": "relaxed structure and formation energy", "method": {"name": "r²SCAN", "program": "dft", "known_error": "On oxides and halides in our tests, it missed measured formation enthalpies by 0.07 eV per atom and volumes by 1% on average. Its competing phases and elements may have used any of our builds. Put on one zero, their energies agreed within 0.13 meV per atom in nine of ten, but about one magnetic run in fifty ended in another state."}, "notes": ["A learned potential took the relaxation's first steps, and DFT finished it. No distortion of lower symmetry was looked for, except any that an order of spins or orbitals brings, so the crystal may be unstable against one.", "The hull is built from a list of measured and predicted phases of these elements, in the same method. Most of those were relaxed by a learned potential and then loosely by DFT, which in a few left the potential's cell as it was.", "In our tests the cohesive energies of 22 transition metals missed by 0.4 eV per atom on average, and a compound carries its elements' errors in proportion.", "A label such as O1 counts that element's sites, in the structure's order.", "Our list of phases has no other structure of this formula, so none was compared.", "In a wide-gap oxide of Ti, V, Nb, Ta, Mo or W, the gap in r²SCAN is typically 0 to 15% below the measured edge of absorption, by our tests.", "r²SCAN can choose the wrong magnetic order, or give one to a crystal that really has none."], "caution": "Some of these results are doubtful; see the notes after them.", "values": {"formation_energy_eV_per_atom": -2.71, "energy_above_hull_meV_per_atom": 0, "cohesive_energy_eV_per_atom": 5.9, "band_gap_eV": 3.07, "gap_is_direct": false, "least_direct_gap_eV": 3.38, "density_g_per_cm3": 4.7, "volume_Å3_per_atom": 17.79, "magnetic_order": "antiferromagnetic", "kind_of_order_is_decided_in_this_method": false, "net_moment_μB_per_formula_unit": 0.0, "dimensions_of_bonding": 3, "is_polar": false, "nearest_neighbours_Å": {"Mo–O": 1.74, "Gd–O": 2.33, "Gd–Cl": 2.74}, "neighbours": {"Gd": "6 O (2 at 2.33, 2 at 2.35 and 2 at 2.61 Å) and 2 Cl at 2.74 and 2.78 Å [GdO₆Cl₂ triangular dodecahedron]", "Mo": "4 O (1 at 1.74, 1 at 1.75 and 2 at 1.79 Å) [MoO₄ tetrahedron, angles 100 to 112°]", "O1": "1 Mo at 1.74 Å and 1 Gd at 2.35 Å", "O2": "1 Mo at 1.75 Å and 1 Gd at 2.35 Å", "O3": "1 Mo at 1.79 Å and 2 Gd at 2.33 and 2.61 Å", "Cl": "2 Gd at 2.74 and 2.78 Å (106° apart)"}, "shortest_distances_of_other_pairs_Å": {"Gd–Mo": 3.35, "Mo–Mo": 3.94}, "lowest_mixture_of_other_formulas": [{"formula": "Gd2Mo3O12", "space_group": "C2/c", "share_of_atoms": 0.809, "formation_energy_eV_per_atom": -2.701, "structure_is_from": "the Materials Project"}, {"formula": "GdCl3", "space_group": "P6_3/m", "share_of_atoms": 0.191, "formation_energy_eV_per_atom": -2.603, "structure_is_from": "the Materials Project"}], "energy_above_that_mixture_meV_per_atom": -27}, "structure": {"cell": {"a": 10.321, "b": 7.327, "c": 6.891, "beta": 107.05}, "sites": [["Gd", "4i", 0.2225, 0, 0.113], ["Mo", "4i", 0.3627, 0, 0.7324], ["O", "4i", 0.2951, 0, 0.4693], ["O", "4i", 0.4602, 0, 0.203], ["O", "8j", 0.1978, 0.3124, 0.1526], ["Cl", "4i", 0.0105, 0, 0.7632]], "relaxed_in": "r²SCAN", "before_relaxation": {"source": "a calculated one from the Materials Project", "space_group": "C2/m", "cell": {"a": 10.406, "b": 7.424, "c": 6.986, "beta": 107.13}, "sites": [["Gd", "4i", 0.2213, 0, 0.1141], ["Mo", "4i", 0.3623, 0, 0.7318], ["O", "4i", 0.2938, 0, 0.4676], ["O", "4i", 0.4589, 0, 0.2035], ["O", "8j", 0.1983, 0.3112, 0.1533], ["Cl", "4i", 0.0108, 0, 0.7667]]}}, "notes_on_the_results": {"notes": ["The lowest orders that were compared lie within 1 meV per magnetic atom of each other, so in this method the crystal would order only below about 10 K, if at all, unless other pairs of spins couple more strongly.", "Through its 6 O and 2 Cl, Gd shares edges with 3 Gd and 1 Mo, and corners with 4 Mo. Through its 4 O, Mo shares an edge with 1 Gd, and corners with 4 Gd.", "The formation energy is relative to ferromagnetic hcp Gd, bcc Mo, O₂ molecules and Cl₂ molecules.", "The relaxed crystal is itself among the listed phases, one from the Materials Project, and the Materials Project or the COD lists a sample in its space group.", "The magnetic order is undecided, since the lowest states are too close to rank with confidence.", "The gap depends on the order: in r²SCAN and on the same k-points, another state, with a net moment of 7.0 μB per formula unit, has a gap that is 0.07 eV narrower.", "The band gap is indirect, from the zone-boundary point k = (0.5, 0.5, 0) to the zone-boundary point k = (0, 0, 0.5). The least direct gap lies at a point near k = (0.05, 0, 0.1). Here k is in the reciprocal axes of the conventional cell."]}, "run_times": {"relaxation_and_ground_state": ["r²SCAN single point, 6 runs (14 atoms, spin-polarised): from 8 s to 17 s (both of those: 48 k-points, light settings) on 4 vCPUs (AMD EPYC), summing to 69 s.", "r²SCAN single point, 12 runs (spin-polarised): from 5 s (28 atoms, 25 k-points, light settings) to 20 s (14 atoms, 180 k-points) on 16 vCPUs (AMD EPYC), summing to 2.1 min.", "r²SCAN relaxation (14 atoms, 48 k-points, spin-polarised, 6 steps): 14 s on 16 vCPUs (AMD EPYC).", "r²SCAN single point with band energies, 4 runs (14 atoms, 180 k-points, spin-polarised): from 21 s (bands at 21 k-points) to 37 s (bands at 107 k-points) on 16 vCPUs (AMD EPYC), summing to 1.8 min.", "Together these used 71 vCPU-minutes."]}}